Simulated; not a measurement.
{"formula": "InO(OH)", "space_group": "Pmn2_1", "property": "large polarons", "method": {"name": "r²SCAN, by Fröhlich's model and Feynman's solution of it, from the band masses, the Born charges and the vibrations at Γ", "program": "dft", "known_error": "In our tests on six simple semiconductors and halides, the electrons' coupling lay within 20% of the value that follows from measurements in five (listed by Devreese, arXiv:cond-mat/0004497) and was half of it in CuCl (whose measured phonon we took from memory), and holes, edges of d or f bands and compounds of Pb, Bi or Po weren't tested."}, "notes": ["Spin–orbit coupling is left out. Where an edge is made of the levels of In, other than s levels, it can change that carrier's mass severalfold, and the other values change with the mass.", "Masses are in electron masses, at the polar phonons' energy from each band edge, and α is the Fröhlich coupling. The model leaves out short-range forces, which can trap a carrier whatever its α.", "The remaining notes are on the crystal's structure and ground state.", "The gap in r²SCAN is typically 20 to 30% too narrow, by our tests."], "structure": {"cell": {"a": 3.294, "b": 4.604, "c": 5.294}, "sites": [["In", "2a", 0, 0.2261, 0], ["O", "2a", 0, 0.0217, 0.3614], ["O", "2a", 0, 0.4842, 0.6377], ["H", "2a", 0, 0.3065, 0.5227]], "relaxed_in": "r²SCAN", "starting_structure": "a measured one from the Crystallography Open Database"}, "values": {"electron_frohlich_coupling": 1.18, "electron_polaron_binding_meV": 88, "electron_polaron_mass_m_e": 0.33, "hole_frohlich_coupling": 4.34, "hole_polaron_binding_meV": 340, "hole_polaron_mass_m_e": null, "mean_longitudinal_polar_phonon_meV": 73}, "ground_state": {"method": "r²SCAN", "program": "dft", "energy_above_hull_meV_per_atom": 0, "magnetic_order": "none"}, "notes_on_the_results": {"notes": ["ε∞ is 3.85 and ε₀ is 10.3, and 1/ε∞ − 1/ε₀, as a mean over directions, is 0.162. The longitudinal polar modes that screen most lie between 42 and 157 meV. One mean stands for them only roughly.", "Electrons, at Γ: the conductivity mass is 0.27, and α uses ⟨√m⟩² = 0.26. Summed over the polar modes, α is 1.18, and with a mean phonon of 73 meV the length √(ħ/2mω) is 14.0 Å. The polaron is bound by 88.1 meV, and its mass is 0.33.", "Holes, at Γ: the conductivity mass is 3.4, and α uses ⟨√m⟩² = 3.6. Summed over the polar modes, α is 4.34, and with a mean phonon of 74 meV the length √(ħ/2mω) is 3.8 Å. The polaron is bound by 340 meV, and its mass is 16. With the band's anisotropy, the coupling adds to the polaron's mass, to first order, as α = 6.25 would in a round band. By direction and band, the masses run from about 0.44 to 10 or more, so one mass stands for them only roughly. The polaron's mass counts as no value, since at so strong a coupling it rises steeply with any error in α, and the carrier may trap itself. Many carriers would lie further from the edge than the band was followed, so the conductivity mass and the polaron's mass are rough.", "Each band within 0.12 eV of an edge is calculated out to 0.4 Å⁻¹ from it, and interpolated smoothly between the calculated directions. The conductivity mass is from the carriers' mean squared speed in those bands, by Boltzmann's weights. Their kT is set to two fifths of the phonons' energy, so that a parabolic band's current would be carried at that energy.", "For the coupling and the range of masses, a band is taken as a parabola in each direction, which understates α and the polaron's mass where it flattens further out. Where it doesn't reach the phonons' energy, the parabola is fitted where it comes nearest to that, and is rough. In the coupling, a split-off band counts by its Boltzmann factor at 300 K, or is left out if it's over 0.04 eV away and flat in some direction. A polaron's mass is the conductivity mass times the factor that Feynman's whole solution gives for the ellipsoid that best fits its band."]}, "run_times": {"this_property": ["r²SCAN DFPT Γ-point phonons, permittivity and Born charges with their ground state (8 atoms, 200 k-points, further k-points of its own for the field's response): 20 s on 16 vCPUs (AMD EPYC).", "r²SCAN single point with band energies, 2 runs (8 atoms, 120 k-points): 6 s (bands at 4 k-points) and 8 s (bands at 56 k-points) on 4 vCPUs (AMD EPYC).", "Together these used 6.3 vCPU-minutes."]}}